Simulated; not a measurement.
{"formula": "TlIrTeO6", "space_group": "Imma", "property": "altermagnetism and spin splitting", "method": {"name": "r²SCAN", "program": "dft", "known_error": "Its classing of a given order agreed with a second analysis for all 137 antiferromagnets in our tests, and r²SCAN overstated the largest splitting by 40% in the one metal that we set against photoemission (Yang et al., arXiv:2405.12575)."}, "notes": ["These values belong to the calculated collinear order, which may well not be the real one, and another order would have others.", "The remaining notes are on the crystal's structure and ground state.", "The ground state's two gaps alone don't show whether spin–orbit coupling has inverted the bands.", "The magnetic orders were compared without spin–orbit coupling, which is strong on Ir, and can change which is lowest.", "r²SCAN can choose the wrong magnetic order, or give one to a crystal that really has none."], "caution": "The crystal's structure or ground state is in some doubt; see the notes after the results.", "structure": {"cell": {"a": 7.044, "b": 7.229, "c": 10.071}, "sites": [["Tl", "4e", 0, 0.25, 0.6204], ["Ir", "4c", 0.25, 0.25, 0.25], ["Te", "4a", 0, 0, 0], ["O", "4e", 0, 0.25, 0.3203], ["O", "4e", 0, 0.25, 0.9299], ["O", "16j", 0.2002, 0.0469, 0.1251]], "relaxed_in": "r²SCAN", "starting_structure": "a calculated one from the Alexandria database"}, "values": {"is_altermagnet": true, "largest_spin_moment_within_a_sphere_μB": 0.67, "wave_type": "d", "mean_splitting_in_the_top_1_eV_of_filled_states_eV": 0.046, "mean_splitting_in_the_bottom_1_eV_of_empty_states_eV": 0.072, "largest_splitting_in_those_filled_states_eV": 0.366, "is_clearly_below_other_sorts_of_order": false, "best_other_order_less_best_altermagnet_meV_per_magnetic_atom": 0.4}, "ground_state": {"method": "r²SCAN", "program": "dft", "energy_above_hull_meV_per_atom": 44, "magnetic_order": "antiferromagnetic"}, "notes_on_the_results": {"notes": ["In the calculated order, spins are opposed in all of the Ir–Ir pairs at 3.52 Å. The real crystal's pattern can be another.", "It is an altermagnet, of d-wave type. No translation or inversion takes one spin's atoms to the other's, but a twofold rotation does. So the two spins' bands are split, with a sign that changes across two surfaces through Γ. Of the orders that were searched, the best that isn't an altermagnet lies 1.2 meV per Ir higher. That compares the best order of each sort on the structure and k-points of the search's rougher runs, and so leaves out what each gains by relaxing. An order that alternates from cell to cell is no altermagnet. For each of the 4 distinct ways to double the cell, the one that is most like this order was also run, with no atom moved from this order's own relaxed structure. The lowest of those, which alternates across the (011) planes, lies within 1 meV per Ir of it, which is too close to rank. The energy that is given for the best other order counts the lowest of the doubled cells too.", "The splittings leave out spin–orbit coupling, and are between each band and the same band of the other spin at its k-point. A mean splitting is over a mesh of 251 k-points that is skewed to keep off the planes where symmetry allows no splitting. The largest splitting found in the top 1 eV of the filled states is 0.37 eV, between −0.85 and −0.48 eV from the valence top, at the zone-boundary point k = (0.5, 0, 0.5). Bands are paired in order of energy, which understates a splitting where they cross. Here k is in the reciprocal axes of the conventional cell. Spin–orbit coupling can quench or turn the moments of Ir, so the real order is unsure.", "The remaining notes are on the crystal's structure and ground state.", "Without a U, the gap in r²SCAN of a compound with moments on an open d shell can be several times too narrow."]}, "run_times": {"this_property": ["r²SCAN single point with band energies (18 atoms, 144 k-points, bands at 125 k-points, spin-polarised): 36 s on 16 vCPUs (Intel Xeon).", "r²SCAN single point, 5 runs (spin-polarised): from 17 s (18 atoms, 4×4×4 k-mesh) to 35 s (36 atoms, 32 k-points) on 16 vCPUs (Intel Xeon), summing to 2.0 min.", "Together these used 42 vCPU-minutes."]}}